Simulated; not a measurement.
{"formula": "HfAl", "space_group": "Cmcm", "property": "phonon-limited electrical resistivity", "method": {"name": "Harmonic phonons and their coupling to the electrons by linear response in PBEsol, with spin–orbit coupling, and then the Boltzmann equation, whose result our own script scales to the converged plasma energy", "program": "dft", "known_error": "In our tests on 16 heavy metals it gave 0.6 to 1.3 times the measured resistivities, and typically 0.85 times."}, "notes": ["The mesh of phonons stands for a supercell 13 Å wide. The electrons' smearing of 0.4 eV, with which the phonons were calculated, can hide a weak charge-density wave. For the sums over the Fermi surface, the phonons and their coupling were interpolated onto a much denser mesh.", "The resistivity that is given without an axis is the inverse of the conductivity's mean over directions, the mean free path is a mean too, and the plasma energy a root mean square.", "In our tests on 19 superconductors, which were without spin–orbit coupling, λ in PBEsol missed the value inferred from experiment by a factor of 1.4 on average.", "It's in PBEsol since we don't run r²SCAN's linear response with spin–orbit coupling."], "caution": "Some of these results are doubtful; see the notes after them.", "structure": {"cell": {"a": 3.25, "b": 10.818, "c": 4.272}, "sites": [["Hf", "4c", 0, 0.1627, 0.25], ["Al", "4c", 0, 0.4298, 0.25]], "relaxed_in": "r²SCAN", "starting_structure": "a calculated one from the Materials Project"}, "values": {"resistivity_300K_microohm_cm": 29, "resistivity_by_axis_300K_microohm_cm": {"a": 16, "b": 50, "c": 41}, "resistivity_rise_300K_percent_per_K": 0.35, "resistivity_77K_microohm_cm": 5.3, "resistivity_of_8nm_wire_along_best_of_three_axes_300K_microohm_cm": 21, "current_weighted_mean_free_path_300K_nm": 4.9, "drude_lifetime_300K_fs": 8.2, "electronic_thermal_conductivity_by_wiedemann_franz_300K_W_per_m_K": 26, "plasma_energy_eV": 4.6, "plasma_energy_by_axis_eV": {"a": 6.2, "b": 3.3, "c": 3.6}, "root_mean_square_fermi_speed_1e6_m_per_s": 0.52, "states_of_both_spins_at_fermi_level_per_eV_per_atom": 0.55, "electron_phonon_coupling_lambda": 0.44, "transport_electron_phonon_coupling": 0.53, "phonon_energy_below_which_half_of_the_transport_coupling_lies_meV": 12, "phonon_energy_below_which_half_of_the_resistivity_at_77K_lies_meV": 11}, "ground_state": {"method": "r²SCAN", "program": "dft", "energy_above_hull_meV_per_atom": 20, "magnetic_order": "none"}, "notes_on_the_results": {"notes": ["The values aren't for the structure given, but for the one to which it relaxes again in PBEsol without spin–orbit coupling, where its volume is 1.5% smaller.", "In μΩ cm, the resistivity is 1207 times the transport coupling, λ_tr, over the square of the plasma energy in eV, times 0.97 for how fully 300 K excites the phonons, and times 0.97 for the rest: the current favours the states that scatter least, and the bands change within kT of the Fermi level. The rise with temperature and the value at 77 K are by Ziman's formula, which at 77 K lay 10 to 80% above the full Boltzmann equation in our tests.", "The wire is a square one along a, the best of three directions at right angles, whose walls scatter every electron diffusely. Wires in other directions may differ: in our two tests on cubic metals, they gave up to 7% more in NiAl, and about twice as much in ReO₃.", "The mean free path isn't scaled to the converged plasma energy, and its convergence with the mesh for the Fermi surface wasn't checked. With an eighth of the points on the mesh for the Fermi surface, the resistivity comes out within 1%, and the wire's differs by under 1%. The full mesh's density of states is within 3% of the converged one. The phonons' own mesh wasn't refined. At q = (0, 0, 0.5), q = (0, 1, 0.5) and q = (0.5, 0.5, 0.5) in the reciprocal axes of the cell that is given, where a distortion would double the primitive cell, the phonons are merely interpolated, so an instability there could be missed.", "The remaining notes are on the crystal's structure and ground state.", "Learned potentials relaxed some other structures of this formula and put them higher, and DFT didn't calculate them, so one may still be lower."]}, "run_times": {"this_property": ["PBEsol single point (4 atoms, 144 k-points): 2 s on 4 vCPUs (AMD EPYC 9R45).", "PBEsol relaxation, 2 runs (4 atoms, 6 steps): 10 s (480 k-points) and 30 s (2,940 k-points) on 4 vCPUs (Intel Xeon 6975P-C).", "PBEsol+SOC DFPT electron–phonon coupling with its ground state, Boltzmann resistivity and Eliashberg equations (4 atoms, 972 k-points, 36-point q-mesh, 18,432-point fine k- and q-mesh): 37 min on 60 vCPUs (Intel Xeon).", "Together these used 37 vCPU-hours."]}}